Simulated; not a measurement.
{"formula": "WP2", "space_group": "Cmc2_1", "property": "band gap", "method": {"name": "HSE06, without phonons or spin–orbit coupling, but for the values that name the coupling", "program": "dft", "known_error": "In our tests HSE06 closed several narrow gaps, of up to 0.3 eV, and an optical one of 0.75 eV. A zero can also be false where the real crystal has a lower symmetry."}, "notes": ["The remaining notes are on the crystal's structure and ground state.", "A real form can lie above another if it is made at high pressure or temperature. DFT can also misrank two forms, as r²SCAN puts rutile above anatase, and hcp Co above bcc."], "structure": {"cell": {"a": 3.181, "b": 11.172, "c": 4.993}, "sites": [["W", "4a", 0, 0.0934, 0], ["P", "4a", 0, 0.2995, 0.1985], ["P", "4a", 0, 0.4309, 0.8818]], "relaxed_in": "r²SCAN", "starting_structure": "a measured one from the Crystallography Open Database"}, "values": {"band_gap_eV": 0.0, "band_gap_with_spin_orbit_eV": 0.0}, "measured": ["Measured: band gap 0 eV (a metal, no gap)."], "ground_state": {"method": "r²SCAN", "program": "dft", "energy_above_hull_meV_per_atom": 15, "band_gap_eV": 0.0, "band_gap_with_spin_orbit_eV": 0.0, "magnetic_order": "none"}, "notes_on_the_results": {"notes": ["The valence and conduction bands overlap, by at least 0.58 eV.", "When HSE06 is made self-consistent with spin–orbit coupling, any gap is still under 0.05 eV.", "The remaining notes are on the crystal's structure and ground state.", "The crystal lies 15 meV per atom above another structure of this formula, one from our own calculations in space group P-6m2."]}, "run_times": {"this_property": ["HSE06 single point with band energies (6 atoms, 162 k-points, bands at 5 k-points): 2.2 min on 16 vCPUs (AMD EPYC).", "HSE06+SOC single point with band energies (6 atoms, 162 k-points, bands at 2 k-points): 92 s on 16 vCPUs (AMD EPYC).", "Together these used 60 vCPU-minutes."]}}